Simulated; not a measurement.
{"formula": "Y6RhSb2", "space_group": "P-62m", "property": "magnetic ground state among collinear orders", "method": {"name": "r²SCAN+rVV10", "program": "dft", "known_error": "On metals with no moment on V to Ni or in an f shell in our tests, it told rightly whether a magnet has a net moment or is an antiferromagnet in 4 of 7, gave moments to 7 of 18 that have no magnetic order, and made weak magnets' moments several times too large. Its competing phases and elements may have used any of our builds. Put on one zero, their energies agreed within 0.13 meV per atom in nine of ten, but about one magnetic run in fifty ended in another state."}, "notes": ["The moments are spins alone, and a site's is that within a sphere whose radius is about 0.4 of its atom's shortest bond.", "A label such as Y1 counts that element's sites, in the structure's order.", "The values with spin–orbit coupling rest on a further run, with no atom moved and the spins started along c. All the others leave it out.", "The polarisation is averaged over about 0.1 eV.", "r²SCAN+rVV10 can give a metal moments that are too large, or that the real one lacks, and can choose the wrong order."], "caution": "Some of these results are doubtful; see the notes after them.", "structure": {"cell": {"a": 8.263, "c": 4.118}, "sites": [["Y", "3f", 0.403, 0, 0], ["Y", "3g", 0.7587, 0, 0.5], ["Rh", "1a", 0, 0, 0], ["Sb", "2d", "1/3", "2/3", 0.5]], "relaxed_in": "r²SCAN+rVV10", "starting_structure": "a calculated one from the Open Quantum Materials Database"}, "values": {"magnetic_order": "ferromagnetic", "kind_of_order_is_decided_in_this_method": true, "net_moment_μB_per_formula_unit": 3.5, "magnetisation_T": 0.17, "site_moments_μB": {"Y1": 0.32, "Y2": 0.15, "Rh": 0.15}, "spin_polarisation_at_fermi_level_percent": 11, "with_spin_orbit": {"sizes_of_spin_moments_μB": {"Y": {"from": 0.15, "to": 0.32}}, "net_spin_moment_μB_per_formula_unit": 3.46}, "without_it_on_the_same_k_points": {"sizes_of_spin_moments_μB": {"Y": {"from": 0.15, "to": 0.32}}, "net_spin_moment_μB_per_formula_unit": 3.46}, "list_of_orders": [{"order": "parallel spins (0.1 μB on Rh)", "energy_meV_per_magnetic_atom": 0}, {"order": "parallel spins (0.3 μB on only 1/3 of the Y and 0.1 μB on Rh)", "energy_meV_per_magnetic_atom": 22}, {"order": "another order (0.2 μB on only 1/3 of the Y and 0.1 μB on Rh)", "energy_meV_per_magnetic_atom": 42}, {"order": "no moments", "energy_meV_per_magnetic_atom": 91}]}, "ground_state": {"method": "r²SCAN+rVV10", "program": "dft", "energy_above_hull_meV_per_atom": 9}, "notes_on_the_results": {"notes": ["By their coarse meshes of k-points, the list's energies can be several meV off.", "This is the lowest state found from eight collinear starts. The list's distances and energies, per magnetic atom, are from rougher runs with fewer k-points, on the structure relaxed from parallel spins. With the two compared states relaxed and with the full k-points, the best other state lies 41 meV per magnetic atom higher. Most of the moment lies outside the spheres of the atoms that count as magnetic, so these energies aren't couplings between those atoms' spins. The atoms that count as magnetic here are half of the Y."]}}